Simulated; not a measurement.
{"material": "amorphous Ge₀.₈Mg₀.₂O₁.₈ on 4H-SiC", "family": "amorphous insulators on GaN and silicon carbide", "design": {"channel": "4H-SiC", "host": "Ge", "guest": "Mg", "share": 0.2, "nitrogen": 0}, "what": "one cell of amorphous Ge₀.₈Mg₀.₂O₁.₈", "formula": "Mg8Ge32O72", "method": "Quenched from the melt with the learned potential PET-MAD, which also gave the vibrations, and relaxed with its cell in r²SCAN (our DFT code). The gap with vibrations is from one snapshot, so its difference from the gap at rest is noisy. A gap is at Γ. It passes over one filled level for every 20 anions, and up to as many empty ones that are spread over fewer than ten atoms. The optical permittivity is from r²SCAN in VASP.", "check_against_measurements": {"summary": "Barriers for holes were compared with 18 photoemission values from three groups, mostly of simple oxides on GaN. A change of insulator within one group's values was 0.63 eV off, against 1.03 eV for predicting no change, but among the metal oxides alone it was hardly better than predicting no change. Barriers for electrons failed the same check (1.6 eV off, no better than no change), and oxynitrides, the interface's own dipole and the other properties are unchecked.", "properties": {"barrier for holes": {"bar": "missed, with an error in a change of 0.63 eV, where 0.5 was allowed and predicting no change gives 1.03", "least_change_taken_as_resolved": "0.65 eV"}}, "failed": {"barrier for electrons": "an error in a change of 1.63 eV, against a bar of 0.50 and 1.60 for predicting no change"}}, "known_limit": "Against 12 measured cases on GaN and SiC, ten of this method's conduction edges were within about 0.8 eV, as often high as low. MgO's was about 3 eV too low, and that of an oxide of Al and Ti 1.5 eV too high. So a change in the barrier for electrons between insulators was no better than predicting none.", "caveats": ["By our own rule, a cell is partly crystallised if its cations' strongest Bragg peak is over half a perfect crystal's. Glassy ones have 0.15 to 0.4 of it, and some lie between.", "The hybrid's gaps of these glasses can miss those of real films by about 2 eV either way. Silica's is 9.9 eV against a measured 8.9 (Afanas'ev and Stesmans, 2000), and MgO's barriers on GaN are 2.3 eV for holes and 0.1 for electrons, against a measured 1.2 and 2.8 (Supardan and colleagues, 2019)."], "quench_ps": 14.4, "partly_crystallised": false, "density_g_cm3": 3.974, "optical_permittivity_zz": 2.83, "gap_ev": {"r2scan": 3.393, "hse06": 4.6, "dielectric_dependent_pbe0": 6.442, "dielectric_dependent_pbe0_with_vibrations": 6.199}, "cations": {"Ge": {"anions_around": 4.344, "median_bond_angstrom": 1.771}, "Mg": {"anions_around": 5.0, "median_bond_angstrom": 2.077}}, "largest_force_left_ev_angstrom": 0.05, "structure_from_learned_potential": {"lattice_angstrom": [[11.693, 0.0, 0.0], [0.0, 11.693, 0.0], [0.0, 0.0, 11.693]], "sites_fractional": [["O", 0.8879, 0.1647, 0.9508], ["O", 0.8108, 0.9344, 0.1183], ["O", 0.7373, 0.4913, 0.2121], ["Ge", 0.823, 0.6009, 0.272], ["Ge", 0.3635, 0.477, 0.0614], ["O", 0.8366, 0.0898, 0.255], ["O", 0.6393, 0.289, 0.2547], ["Ge", 0.1138, 0.4572, 0.1488], ["Ge", 0.6112, 0.7291, 0.3358], ["O", 0.2331, 0.1614, 0.3144], ["Ge", 0.7486, 0.1474, 0.6112], ["O", 0.4082, 0.9776, 0.2751], ["O", 0.736, 0.658, 0.3782], ["Ge", 0.9877, 0.8705, 0.3792], ["Ge", 0.5151, 0.9548, 0.3863], ["Ge", 0.7157, 0.928, 0.7473], ["Mg", 0.7783, 0.1004, 0.0619], ["O", 0.0787, 0.8918, 0.2559], ["Ge", 0.6001, 0.3677, 0.5981], ["O", 0.1137, 0.6044, 0.1229], ["O", 0.7195, 0.0015, 0.6173], ["O", 0.4172, 0.0549, 0.9354], ["Mg", 0.2622, 0.8547, 0.2864], ["Ge", 0.0981, 0.9096, 0.1054], ["O", 0.979, 0.4067, 0.1085], ["O", 0.1558, 0.4897, 0.8773], ["O", 0.2902, 0.5704, 0.5339], ["Ge", 0.9265, 0.3117, 0.9948], ["O", 0.0728, 0.2741, 0.9596], ["O", 0.2584, 0.24, 0.8446], ["O", 0.5626, 0.2391, 0.9529], ["O", 0.7117, 0.3706, 0.7004], ["O", 0.999, 0.8347, 0.023], ["O", 0.6381, 0.0344, 0.3496], ["O", 0.6613, 0.4571, 0.9342], ["Mg", 0.5446, 0.4384, 0.2916], ["Ge", 0.4348, 0.9798, 0.8097], ["O", 0.6222, 0.0591, 0.0915], ["O", 0.514, 0.6263, 0.2876], ["O", 0.8405, 0.8738, 0.3559], ["O", 0.3488, 0.8615, 0.8426], ["Ge", 0.3059, 0.7656, 0.7394], ["O", 0.0438, 0.2092, 0.3976], ["O", 0.0803, 0.5363, 0.6631], ["O", 0.8002, 0.2821, 0.0839], ["O", 0.4994, 0.6079, 0.5046], ["Mg", 0.1929, 0.7168, 0.5169], ["Ge", 0.4156, 0.5596, 0.6188], ["O", 0.9468, 0.5417, 0.3262], ["O", 0.4967, 0.4258, 0.1181], ["Mg", 0.6081, 0.2141, 0.4012], ["O", 0.54, 0.8176, 0.4356], ["O", 0.1267, 0.4081, 0.2952], ["O", 0.8028, 0.9948, 0.8503], ["O", 0.2943, 0.7156, 0.3667], ["Ge", 0.8584, 0.8017, 0.0652], ["Ge", 0.2164, 0.6839, 0.0457], ["O", 0.3965, 0.1714, 0.1279], ["Ge", 0.3155, 0.9854, 0.5603], ["O", 0.439, 0.2259, 0.3627], ["O", 0.8687, 0.6996, 0.172], ["Ge", 0.7478, 0.9514, 0.2632], ["O", 0.8592, 0.178, 0.7057], ["O", 0.6109, 0.2106, 0.5929], ["O", 0.1381, 0.0429, 0.072], ["O", 0.8821, 0.3102, 0.3118], ["O", 0.3593, 0.0534, 0.7006], ["O", 0.0451, 0.7689, 0.4614], ["O", 0.9769, 0.6701, 0.8386], ["O", 0.377, 0.4649, 0.3341], ["Ge", 0.9921, 0.4038, 0.365], ["Ge", 0.8347, 0.7019, 0.817], ["Ge", 0.7576, 0.4464, 0.82], ["Ge", 0.1085, 0.6147, 0.7935], ["O", 0.1693, 0.7215, 0.6968], ["O", 0.7856, 0.8009, 0.7161], ["Ge", 0.5059, 0.1239, 0.035], ["Mg", 0.1604, 0.1202, 0.9307], ["O", 0.7942, 0.1764, 0.4705], ["Ge", 0.9072, 0.147, 0.3756], ["O", 0.2294, 0.3373, 0.5459], ["Ge", 0.541, 0.3828, 0.9741], ["O", 0.4485, 0.0245, 0.4998], ["O", 0.0918, 0.3065, 0.7165], ["O", 0.5731, 0.9258, 0.7906], ["Ge", 0.1457, 0.0887, 0.4213], ["Mg", 0.2888, 0.3341, 0.3859], ["O", 0.0564, 0.0599, 0.8113], ["Ge", 0.9162, 0.094, 0.8196], ["O", 0.3152, 0.8389, 0.601], ["O", 0.2065, 0.1007, 0.5619], ["O", 0.8869, 0.3983, 0.877], ["O", 0.3488, 0.6229, 0.0814], ["O", 0.4755, 0.426, 0.6625], ["O", 1.0, 0.0174, 0.431], ["O", 0.6121, 0.3868, 0.4535], ["Ge", 0.1514, 0.3439, 0.852], ["O", 0.9883, 0.3986, 0.5113], ["O", 0.7651, 0.5827, 0.7647], ["O", 0.41, 0.4378, 0.9223], ["Ge", 0.3898, 0.6033, 0.3921], ["Ge", 0.3754, 0.1299, 0.2693], ["Ge", 0.7672, 0.3438, 0.2146], ["O", 0.1986, 0.6981, 0.8993], ["O", 0.2249, 0.8197, 0.1122], ["O", 0.781, 0.7499, 0.9499], ["Mg", 0.2491, 0.2102, 0.6778], ["O", 0.2284, 0.9539, 0.423], ["O", 0.2418, 0.3974, 0.0969], ["O", 0.6451, 0.8374, 0.2353], ["O", 0.4011, 0.6482, 0.7391], ["Ge", 0.1073, 0.4047, 0.6017]]}, "structure_after_r2scan": {"lattice_angstrom": [[10.927, 0.363, -0.238], [0.363, 11.954, 0.397], [-0.238, 0.397, 11.772]], "sites_fractional": [["O", 0.8941, 0.1787, 0.9379], ["O", 0.8198, 0.9437, 0.1149], ["O", 0.7387, 0.5042, 0.213], ["Ge", 0.8446, 0.5955, 0.2737], ["Ge", 0.3752, 0.4805, 0.0248], ["O", 0.8228, 0.1052, 0.2411], ["O", 0.6312, 0.3146, 0.2417], ["Ge", 0.1201, 0.4598, 0.1384], ["Ge", 0.6297, 0.7437, 0.3358], ["O", 0.1927, 0.1163, 0.295], ["Ge", 0.7666, 0.1526, 0.6071], ["O", 0.4007, 0.9779, 0.2962], ["O", 0.7626, 0.6581, 0.3787], ["Ge", 0.973, 0.8772, 0.3787], ["Ge", 0.5193, 0.9567, 0.4104], ["Ge", 0.7335, 0.941, 0.7571], ["Mg", 0.7929, 0.122, 0.0654], ["O", 0.0756, 0.8867, 0.2618], ["Ge", 0.6068, 0.3766, 0.5918], ["O", 0.1312, 0.6066, 0.1217], ["O", 0.7331, 0.0117, 0.6225], ["O", 0.4037, 0.0127, 0.966], ["Mg", 0.2623, 0.8665, 0.3038], ["Ge", 0.0946, 0.9067, 0.1117], ["O", 0.979, 0.4286, 0.0768], ["O", 0.1571, 0.4939, 0.8628], ["O", 0.2846, 0.5708, 0.5416], ["Ge", 0.9375, 0.3252, 0.9763], ["O", 0.0955, 0.2835, 0.9525], ["O", 0.2896, 0.2235, 0.8585], ["O", 0.5447, 0.2011, 0.9501], ["O", 0.7313, 0.4482, 0.6442], ["O", 0.0064, 0.8265, 0.0259], ["O", 0.6231, 0.0465, 0.3502], ["O", 0.6498, 0.3614, 0.8451], ["Mg", 0.5659, 0.4693, 0.301], ["Ge", 0.4454, 0.9537, 0.8378], ["O", 0.6278, 0.0653, 0.1207], ["O", 0.5256, 0.643, 0.3046], ["O", 0.8177, 0.8899, 0.3475], ["O", 0.4116, 0.8157, 0.8541], ["Ge", 0.2997, 0.7416, 0.7782], ["O", 0.036, 0.2104, 0.4168], ["O", 0.0116, 0.533, 0.654], ["O", 0.8003, 0.3009, 0.0642], ["O", 0.5109, 0.6008, 0.5266], ["Mg", 0.1937, 0.7273, 0.5307], ["Ge", 0.414, 0.5544, 0.6347], ["O", 0.9794, 0.5189, 0.3131], ["O", 0.5269, 0.4217, 0.0517], ["Mg", 0.5969, 0.2218, 0.3766], ["O", 0.5701, 0.8192, 0.4471], ["O", 0.1395, 0.3714, 0.2667], ["O", 0.8552, 0.985, 0.8424], ["O", 0.3006, 0.7307, 0.3885], ["Ge", 0.8568, 0.8093, 0.0705], ["Ge", 0.2305, 0.695, 0.0487], ["O", 0.3638, 0.153, 0.1216], ["Ge", 0.3152, 0.9698, 0.5875], ["O", 0.408, 0.2232, 0.3506], ["O", 0.8779, 0.7043, 0.1786], ["Ge", 0.7211, 0.9727, 0.2405], ["O", 0.8981, 0.1747, 0.6893], ["O", 0.6351, 0.2315, 0.6374], ["O", 0.1112, 0.0419, 0.075], ["O", 0.8894, 0.3081, 0.2909], ["O", 0.3501, 0.0254, 0.729], ["O", 0.0301, 0.7765, 0.4742], ["O", 0.9558, 0.6571, 0.8473], ["O", 0.3849, 0.4891, 0.3337], ["Ge", 0.0192, 0.3758, 0.3755], ["Ge", 0.8013, 0.7002, 0.84], ["Ge", 0.7512, 0.4545, 0.7904], ["Ge", 0.073, 0.5969, 0.7714], ["O", 0.1611, 0.6942, 0.7023], ["O", 0.7571, 0.8008, 0.7293], ["Ge", 0.4897, 0.1015, 0.046], ["Mg", 0.1969, 0.1278, 0.9678], ["O", 0.7772, 0.1802, 0.4587], ["Ge", 0.8941, 0.1593, 0.361], ["O", 0.1563, 0.3914, 0.4773], ["Ge", 0.5264, 0.3449, 0.9261], ["O", 0.4567, 0.0067, 0.5316], ["O", 0.138, 0.322, 0.7068], ["O", 0.601, 0.9762, 0.8288], ["Ge", 0.139, 0.0798, 0.4327], ["Mg", 0.2936, 0.3635, 0.3733], ["O", 0.1012, 0.0804, 0.8236], ["Ge", 0.9451, 0.1021, 0.8226], ["O", 0.3015, 0.8283, 0.6394], ["O", 0.2107, 0.1023, 0.5681], ["O", 0.8956, 0.406, 0.8477], ["O", 0.3754, 0.6189, 0.0566], ["O", 0.4715, 0.4132, 0.6627], ["O", 0.987, 0.0225, 0.4212], ["O", 0.5932, 0.3724, 0.4471], ["Ge", 0.1964, 0.3488, 0.8519], ["O", 0.9336, 0.383, 0.5061], ["O", 0.7093, 0.5879, 0.8316], ["O", 0.3772, 0.4152, 0.8883], ["Ge", 0.3986, 0.6118, 0.407], ["Ge", 0.3464, 0.1239, 0.2685], ["Ge", 0.7663, 0.3589, 0.193], ["O", 0.2034, 0.7236, 0.9029], ["O", 0.2381, 0.8191, 0.1239], ["O", 0.7619, 0.768, 0.962], ["Mg", 0.2167, 0.1563, 0.7227], ["O", 0.2252, 0.9426, 0.4533], ["O", 0.2601, 0.4053, 0.0849], ["O", 0.6288, 0.8506, 0.2247], ["O", 0.4012, 0.6217, 0.7603], ["Ge", 0.0598, 0.4093, 0.5949]]}, "run_times": ["r²SCAN and HSE06 on the channel's crystal in our DFT code (8 atoms): 8 s on 16 vCPUs (Intel Xeon).", "melt, quench and vibrations of the glass with PET-MAD, 6 runs (112 atoms): 919 to 2,977 s each on 4 vCPUs (AMD EPYC, Intel Xeon).", "r²SCAN relaxation of the glass in our DFT code, 6 runs (112 atoms): 230 to 579 s each on 16 vCPUs (AMD EPYC, Intel Xeon).", "levels of the glass in our DFT code, once with HSE06 and twice with dielectric-dependent PBE0, 6 runs (112 atoms): 541 to 1,096 s each on 16 vCPUs (Intel Xeon).", "melt and quench of the insulator on the channel with PET-MAD, 10 runs (292 atoms): 1,244 to 2,317 s each on 16 vCPUs (AMD EPYC).", "r²SCAN relaxation of the stack in our DFT code, 10 runs (388 atoms): 283 to 637 s each on 16 vCPUs (AMD EPYC, Intel Xeon)."]}